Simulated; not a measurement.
{"property": "XPS core-level shifts at a defect", "host": "zinc-blende InP", "formula": "InP", "space_group": "F-43m", "defect": "S on a site of P next to a vacancy of In", "symbol": "S_P–v_In(-2)", "charge": -2, "series": ["Core-level shifts of S in zinc-blende InP", "Core-level shifts of the host's atoms around a guest on a site of P next to a vacancy of In in zinc-blende InP"], "method": "Every value is calculated by DFT, and not measured, in the plane-wave PAW program VASP 6.6.1. The cell has 216 sites, on a lattice from r²SCAN in our DFT code, with one mean-value k-point, a cutoff of 320 eV and the PAW files In, P_GW and S_GW. The In that gets a hole has In_d instead, whose d shell is in the valence, both with the hole and without, but not in the relaxation or the table of atoms. The start is the lowest state of this charge in an earlier search of many sites, shapes and spins, in r²SCAN and HSE06. Its relaxation is in the meta-GGA r²SCAN, as a closed shell. That state's bonds, charges and core levels are used to choose at most three atoms, within 5.5 Å of the defect. On that structure, r²SCAN, the screened hybrid HSE06 and the GGA PBEsol give each one's binding energy as the difference of two total energies (ΔSCF), without and with a whole core hole. Its electron leaves the cell, the valence electrons relax, and the atoms and the other core electrons are held. The hole has no spin, and there is no spin–orbit coupling. Such an energy holds a constant of the PAW file, so only its shift is given, from a reference in the same supercell. Our own code aligns each cell with the perfect one by its far atoms' core levels, and takes out the potential of a charged defect's images, as Kumagai and Oba's point charges (Phys. Rev. B 89, 195205) in the crystal's calculated static permittivity. Bader charges are from critic2, with the smooth valence density summed in the whole density's basins, so they can differ from all-electron ones. The warm-ups start from neutral atoms' density, which in a charged cell draws a harmless warning from VASP's mixer (BRMIX).", "definitions": "A positive shift is to a higher binding energy. It's that between two peaks of one sample, with one Fermi level, in the limit of few defects. A defect that moves the Fermi level also moves all the peaks together, which isn't counted. A charged defect's own potential is counted, with no screening by free carriers or by a nearby defect of the other sign. The initial-state part is from the Kohn–Sham core level in the ground state, and the screening part is the rest, which is negative where the electrons screen the hole better than at the reference. The final state is the one that an SCF with a closed shell reached, and there are no satellites, widths or intensities. Few atoms lie beside a dilute defect, so a shift doesn't show that its peak could be seen. A small v is a vacancy.", "lab_check": "This method missed its lab check, whose mark was a mean miss of 25%. On 36 shifts of a host's atom with one or two known bonds changed, r²SCAN's mean miss was 0.63 eV, or 56% of the measured shifts' mean size (59% in HSE06 and 52% in PBEsol). Of the 34 that were measured at 0.3 eV or more, it gave 33 the right sign and 1 almost no shift, but it gave the smaller shift of Si–H in silicon the wrong sign. All are lines of O, C, Si, Ge or As, so no metal's line was checked, and none was measured at a lone defect in a bulk crystal. They are of the same bond at a surface, at an interface or in a film, where its strain, screening and charge differ. Our shift was too large in 13 of the 14 where our defect was charged (mostly O–H), and too small in 15 of the 22 where it was neutral. On 6 shifts between two forms of a guest, mostly in heavily doped or implanted samples, r²SCAN's mean miss was 2.55 eV (89%), with every sign right. Most of that miss is from two shifts in SiO₂ between forms of opposite charge, which it made about 2.5 times too large.", "known_error": "In our tests in r²SCAN, a cell about twice as large moved 35 shifts at 16 charged defects by a mean 0.02 eV (1.5% of their mean size) and at most 0.08, and 12 shifts at 6 neutral ones by a mean 0.04 eV (6%) and at most 0.15, at a deep defect in silicon. A cutoff of 600 eV with harder PAW files for the light elements moved 20 shifts by a mean 0.01 eV (0.7%). Like atoms' core levels in the perfect cells differ by up to 0.04 eV, and mostly by under 0.01, so a shift of under 0.1 eV means little. Searching 61 defects again, with three times the random moves, found a lower state at 7 of their 183 stable charges (4%).", "notes": ["With one k-point, atoms that should be alike beside a deep defect in silicon can differ in their places and shifts, and the most shifted of them is the one given. This host's narrow gap probably gives it the same error.", "In our tests on a few gas molecules, the frozen core of this PAW file for S made S 2p shifts about 6% larger than all-electron ΔSCF's in PySCF.", "In our tests on a few gas molecules, the frozen core of this PAW file for P made P 2p shifts about 8% larger than all-electron ΔSCF's in PySCF."], "lines": [{"line": "S 2p", "atom": "S1", "which": "the defect's own S", "neighbours_in_r²SCAN": "3 In at 2.55 Å", "Bader_charge_in_r²SCAN_e": -0.81, "against": "the line of S_P(+1) in the same crystal", "shift_eV": {"r²SCAN": -1.25, "HSE06": -1.27, "PBEsol": -1.16}, "agreement_between_methods": "The three methods agree on the sign. They span 0.11 eV, or 9% of their mean size.", "parts_in_r²SCAN_eV": {"initial_state": -1.32, "screening": 0.07}, "alignment_and_images_included_in_r²SCAN_eV": -0.57, "reference_sites_in_r²SCAN": [{"neighbours": "4 In at 2.65 Å", "Bader_charge_e": -0.88}]}, {"line": "In 3d", "atom": "In6", "which": "the In whose bonds the defect changes most, or one of several such, which is on or near a site of its own, 2.5 Å from the nearest part of the defect", "neighbours_in_r²SCAN": "1 S at 2.55 Å and 3 P at 2.56 Å", "Bader_charge_in_r²SCAN_e": 0.9, "against": "the line of In in the perfect crystal", "shift_eV": {"r²SCAN": -0.19, "HSE06": -0.19, "PBEsol": -0.2}, "agreement_between_methods": "The three methods agree on the sign. They span 0.01 eV, or 5% of their mean size.", "parts_in_r²SCAN_eV": {"initial_state": -0.25, "screening": 0.06}, "alignment_and_images_included_in_r²SCAN_eV": -0.39, "reference_sites_in_r²SCAN": [{"neighbours": "4 P at 2.56 Å", "Bader_charge_e": 0.82}]}, {"line": "P 2p", "atom": "P2", "which": "the P whose bonds the defect changes most, or one of several such, which is on or near a site of its own, 2.2 Å from the nearest part of the defect", "neighbours_in_r²SCAN": "3 In at 2.52 to 2.53 Å", "Bader_charge_in_r²SCAN_e": -0.66, "against": "the line of P in the perfect crystal", "shift_eV": {"r²SCAN": -1.02, "HSE06": -1.05, "PBEsol": -0.93}, "agreement_between_methods": "The three methods agree on the sign. They span 0.12 eV, or 12% of their mean size.", "parts_in_r²SCAN_eV": {"initial_state": -0.99, "screening": -0.03}, "alignment_and_images_included_in_r²SCAN_eV": -0.39, "reference_sites_in_r²SCAN": [{"neighbours": "4 In at 2.56 Å", "Bader_charge_e": -0.82}]}], "structure_in_r²SCAN": {"shape": "One S lies on a 4-fold site of P, with 3 In at 2.55 Å. A 4-fold site of In is empty, 2.56 Å from the S.", "largest_force_eV_per_Å": 0.03, "triplet_above_the_closed_shell_at_this_structure_and_k_point_eV": 1.51, "references": {"S_P(+1)": "One S lies on a 4-fold site of P, with 4 In at 2.65 Å."}, "primitive_cell_Å": ["2.9534 -2.9534 0.0000", "-2.9534 0.0000 -2.9533", "2.9534 2.9534 0.0000"], "supercell_matrix": [[-3, -6, -3], [-3, 0, 3], [-3, 0, -3]], "nearest_image_Å": 17.7}, "run_times": ["r²SCAN relaxation in VASP, with core levels and a triplet's single point, 2 runs (215 to 216 atoms): 1,557 to 1,768 s each on 16 vCPUs (AMD EPYC).", "r²SCAN relaxation of the perfect cell in VASP, with core levels (216 atoms): 286 s on 16 vCPUs (Intel Xeon).", "r²SCAN single point in VASP, and its Bader charges in critic2, 3 runs (215 to 216 atoms): 430 to 489 s each on 16 vCPUs (AMD EPYC, Intel Xeon).", "r²SCAN single points without a core hole and with each, in VASP, from a semilocal warm-up, 5 runs (215 to 216 atoms): 763 to 1,812 s each on 16 vCPUs (AMD EPYC, Intel Xeon).", "HSE06 single point without a core hole, in VASP, from a semilocal warm-up, 5 runs (215 to 216 atoms): 1,505 to 2,700 s each on 16 vCPUs (AMD EPYC).", "HSE06 single point with a core hole, in VASP, from a semilocal warm-up, 6 runs (215 to 216 atoms): 1,939 to 2,738 s each on 16 vCPUs (AMD EPYC, Intel Xeon).", "PBEsol single points without a core hole and with each, in VASP, from a semilocal warm-up, 5 runs (215 to 216 atoms): 291 to 766 s each on 16 vCPUs (AMD EPYC, Intel Xeon).", "PBEsol single point without a core hole, in VASP, from a semilocal warm-up (216 atoms): 126 s on 16 vCPUs (Intel Xeon)."]}